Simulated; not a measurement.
{"formula": "ScNiSb", "space_group": "F-43m", "property": "pair of antisites", "of": {"defect": "Sb and Sc on each other's sites", "charge": 0}, "method": {"name": "r²SCAN supercell, relaxed in a fixed cell", "program": "dft", "known_error": "It wasn't checked against measurement; in our tests larger cells changed it by up to 0.52 eV, and may change it by more where the two atoms aren't neighbours or leave their sites."}, "notes": ["Two nearby atoms of unlike elements, from among Ni, Sb and Sc, were exchanged in a supercell of 60 atoms that repeats every 11.4 Å, and all atoms were relaxed in the fixed cell.", "Only the neutral defect was calculated, though in a crystal with a gap a charged one may cost less.", "The values leave out spin–orbit coupling."], "caution": "The crystal's structure or ground state is in some doubt; see the notes after the results.", "values": {"energy_to_exchange_two_nearby_atoms_eV": 6.48}, "structure": {"cell": {"a": 6.077}, "sites": [["Sc", "4a", 0, 0, 0], ["Ni", "4c", 0.25, 0.25, 0.25], ["Sb", "4b", 0.5, 0.5, 0.5]], "relaxed_in": "r²SCAN", "starting_structure": "a calculated one from the Materials Project"}, "ground_state": {"method": "r²SCAN", "program": "dft", "energy_above_hull_meV_per_atom": 0, "magnetic_order": "none"}, "notes_on_the_results": {"notes": ["The cheapest pair that stays exchanged is Sb–Sc (3.04 Å), whose exchange takes 6.48 eV.", "The mean distance to the atoms that were nearest to each site goes from 2.63 to 2.62 Å with Sc on Sb's site (4 Ni) and from 2.63 to 2.56 Å with Sb on Sc's site (4 Ni).", "The crystal's gap in r²SCAN is 0.36 eV, and the swap leaves 2.0 empty states in it, about 0.2 eV above the valence band.", "A learned potential (PET-OMat) gave DFT its first guesses, and found no other low minimum by pushing the atoms around this pair, leaving aside any in which it goes back. Also relaxed: Ni–Sc (5.04 Å), 1.65 eV higher; Ni–Sb (5.04 Å), 1.89 eV higher. Ni–Sc (2.63 Å) and Ni–Sb (2.63 Å) don't count, since on relaxing one of the two atoms goes back to its own site. But the exchange of Ni–Sc (2.63 Å) then leaves another defect, with an atom of Ni 2.8 Å from the nearest Ni site. That takes only about 2.2 eV, on the relaxation's k-points and with no further check, so the crystal may disorder more easily than its swap suggests.", "The remaining notes are on the crystal's structure and ground state.", "Without spin–orbit coupling, a narrow gap in r²SCAN of a compound of Sb, Te, Hg or Tl can be too wide as well as too narrow."]}, "run_times": {"this_property": ["The learned potential PET-OMat, relaxations of a supercell with an antisite pair, 2 runs (60 atoms): 28 s (2 defect positions) and 31 s (3 defect positions) on 16 vCPUs (Intel Xeon).", "r²SCAN relaxation in a fixed cell, 9 runs (60 atoms, 2×2×2 k-mesh): from 42 s (4 steps) to 4.4 min (spin-polarised, 9 steps) on 16 vCPUs (AMD EPYC), summing to 16 min.", "r²SCAN single point, 10 runs (60 atoms): from 70 s (2×2×2 k-mesh, spin-polarised) to 3.7 min (32 k-points, spin-polarised) on 16 vCPUs (AMD EPYC), summing to 17 min.", "r²SCAN single point, 2 runs (3 atoms): 5 s (160 k-points) and 7 s (640 k-points) on 4 vCPUs (AMD EPYC).", "Together these used 9.1 vCPU-hours.", "Its runs, timed or not, include those on the perfect crystal."]}}